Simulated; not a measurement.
{"formula": "CsTlSiS3", "space_group": "P-1", "property": "refractive index and optical absorption", "method": {"name": "r²SCAN+rVV10 by independent particles, moved to HSE06's gap, without excitons, local fields, phonons or spin–orbit coupling", "program": "dft", "known_error": "In our tests on 54 crystals with direct gaps over 1.2 eV, it missed the refractive index measured below the gap by 3% on average, while Abbe numbers were about a quarter too high, and absorption near the edge was often only half the measured."}, "notes": ["If p, d or f levels of Tl form a band edge, spin–orbit coupling mixes them, which can brighten a weak or forbidden transition, though not one that parity forbids, and can shrink the spread between polarisations.", "The onsets share the error of HSE06's gap. In our tests on 150 semiconductors to which it gave 1 to 4 eV, HSE06 missed the measured gap by 0.3 eV on average, and was up to about 1 eV too narrow in ionic ones.", "Coordinates of k are in the reciprocal axes of the conventional cell.", "The remaining notes are on the crystal's structure and ground state.", "The gap in r²SCAN+rVV10 is typically 20 to 30% too narrow, by our tests."], "caution": "Some of these results are doubtful; see the notes after them.", "structure": {"cell": {"a": 6.912, "b": 7.27, "c": 8.476, "alpha": 85.14, "beta": 65.83, "gamma": 66.13}, "sites": [["Cs", "2i", 0.0999, 0.084, 0.1763], ["Tl", "2i", 0.2891, 0.3114, 0.6167], ["Si", "2i", 0.4352, 0.452, 0.1836], ["S", "2i", 0.2585, 0.5097, 0.0097], ["S", "2i", 0.2501, 0.6654, 0.3992], ["S", "2i", 0.4724, 0.8449, 0.7498]], "relaxed_in": "r²SCAN+rVV10", "starting_structure": "a calculated one from the Open Quantum Materials Database"}, "values": {"refractive_index_at_long_wavelengths": 2.18, "electronic_permittivity": 4.75, "refractive_index_at_589_nm": 2.29, "refractive_index_at_589_nm_by_polarisation": {"at 10° from a": 2.22, "at 21° from b": 2.24, "at 24° from c": 2.39}, "birefringence_at_long_wavelengths": 0.148, "birefringence_at_589_nm": 0.17, "abbe_number": 15, "onset_of_direct_absorption_at_1_per_μm_eV": 3.62, "onset_above_band_gap_eV": 0.33, "onset_of_direct_absorption_at_10_per_μm_eV": 3.87, "direct_absorption_at_589_nm_per_μm": 0, "efficiency_of_an_ideal_solar_cell_0.5_μm_thick_by_direct_absorption_percent": 0.8}, "ground_state": {"method": "r²SCAN+rVV10", "program": "dft", "energy_above_hull_meV_per_atom": 0, "magnetic_order": "none"}, "notes_on_the_results": {"notes": ["Every transition is moved up by 0.46 eV, which makes the least direct gap 3.49 eV, as in HSE06. The band gap in HSE06 is 3.29 eV, and without phonons nothing is absorbed between the two.", "The transition across r²SCAN+rVV10's least direct gap, at the zone-boundary point k = (0.5, 0.5, 0), is forbidden or nearly so: its Kane energy 2|p|²/m is under 0.01 eV. The first transition at that point whose mean Kane energy is 1 eV or more lies 0.39 eV higher.", "Some polarisation reaches 1 per μm at 3.55 eV, and at 3.73 eV all of them do, a spread of 0.18 eV. The first polarisation lies at 26° from a and the last at 47° from b, 85° apart.", "Up to 10 eV, the mean ε₂, smoothed by 0.1 eV, has peaks of 5.9 at 5.5 eV and 6.8 at 7.8 eV.", "Spin–orbit coupling, which is left out, narrows the least direct gap by 0.18 eV, and may move the onsets by as much."]}, "run_times": {"this_property": ["HSE06 single point with band energies (12 atoms, 36 k-points, bands at 9 k-points): 27 s on 16 vCPUs (Intel Xeon).", "r²SCAN+rVV10 single point with independent-particle optics (12 atoms, 48 k-points, 107 bands, k·p interpolation between the k-points): 24 s on 16 vCPUs (Intel Xeon).", "r²SCAN+rVV10 single point with independent-particle optics (12 atoms, 48 k-points, 1 k-point for the optics, 27 empty bands): 19 s on 16 vCPUs (AMD EPYC).", "Together these used 19 vCPU-minutes."]}}